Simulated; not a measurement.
{"formula": "La2Ru4IrB4", "space_group": "Fmmm", "property": "optical response and colour of a metal", "method": {"name": "r²SCAN", "program": "dft", "known_error": "In our tests on 21 metals, its reflectance near 633 nm missed the measured one by 4 percentage points in the median, but by 19 to 28 in copper, TiN and AuAl₂, and in an earlier test by 38 in VN."}, "notes": ["The spectrum is that of independent particles, without local fields or spin–orbit coupling. The free electrons' damping isn't calculated, but taken as 0.1 eV. The transitions between bands are smeared by 0.1 eV, and their lifetimes, which would smooth peaks and dips, are left out.", "A reflectance is a flat surface's at normal incidence, and the colour is that of its mirror reflection in daylight. They and ε are means over polarisations. The film is free-standing and has that mean ε, and the sunlight is AM1.5G. The sphere is far smaller than the wavelength, and a value for a range is a mean over photon energy.", "r²SCAN misplaces the f levels of La, so the transitions from or to them are unreliable.", "The lowest plasmon is taken as the first energy at which ε₁ rises through zero with an ε₂ under 2, or under 5 if that zero is sharp. The strongest peak of energy loss can lie far higher. Over 8 eV ε₁ often grazes zero, so the plasmon can be many eV wide, and another zero could have counted. Its energy hasn't been tested against measurement."], "values": {"unscreened_plasma_energy_of_free_electrons_eV": 3.27, "least_unscreened_plasma_energy_over_polarisations_eV": 2.83, "polarisation_of_plasmon_and_onset": "along c", "lowest_plasmon_eV": 14.44, "interband_onset_eV": null, "reflectance_percent": {"450 nm": 45, "550 nm": 44, "633 nm": 44, "650 nm": 44}, "permittivity_at_633_nm": {"ε1": 5.1, "ε2": 14}, "interband_ε2": {"0.5 eV": 78, "0.75 eV": 41, "1 eV": 28, "1.25 eV": 19, "1.5 eV": 19, "2 eV": 14, "3 eV": 14, "5 eV": 10}, "colour_CIELAB": {"L*": 72, "a*": 0, "b*": -1, "C*": 1}, "sunlight_absorbed_by_an_opaque_piece_percent": 47, "daylight_through_a_10_nm_film_percent": 29, "width_of_hyperbolic_range_eV": 0.0, "absorption_of_a_small_sphere_in_water_um2_per_um3": {"400 to 700 nm": 13, "700 to 1350 nm": 7.0}, "mean_interband_ε2_from_800_to_2500_nm": 33}, "structure": {"cell": {"a": 5.595, "b": 9.771, "c": 11.56}, "sites": [["La", "8i", 0, 0, 0.3596], ["Ru", "8e", 0.25, 0.25, 0], ["Ru", "8f", 0.25, 0.25, 0.25], ["Ir", "4a", 0, 0, 0], ["B", "16m", 0, 0.1696, 0.1289]], "relaxed_in": "r²SCAN", "starting_structure": "a calculated one from the Open Quantum Materials Database"}, "ground_state": {"method": "r²SCAN", "program": "dft", "energy_above_hull_meV_per_atom": 17, "magnetic_order": "none"}, "notes_on_the_results": {"notes": ["The free electrons' plasma energy is 3.27 eV (3.4 along a, 2.8 along b and 3.5 along c). The plasmon is given for light polarised along c, where the crystal conducts best. That polarisation's ε₁ first rises through zero at 1.27 eV, but with an ε₂ of 18 that is too damped to count as a plasmon. The lowest zero that is sharp, or has little loss, is the plasmon at 14.44 eV.", "For light polarised along c, the ε₂ of the transitions between bands is already over 1 at 0.3 eV, the lowest energy that is looked at, so no onset is given. A clear window, in which it stays under 1 just above the plasmon, is looked for only where the plasmon lies under 5 eV.", "At 633 nm, depending on the polarisation, it reflects 42% along a, 45% along b and 44% along c, a contrast of 2 points by the unrounded values.", "The absorption of a small sphere of it in water has no strong, clear peak between 0.5 and 5 eV, but rises to 43 μm² per μm³ by 5 eV. The sphere's plasmon needs ε₁ near −3.5 and a small ε₂.", "From 4.63 eV to 7.37 eV, ε₁ is negative for one polarisation and positive for another, and that is the widest of several such stretches. But to count as hyperbolic it has to be larger in size than ε₂ in both, and no such range is 0.05 eV wide. Within that stretch it comes nearest at 6.48 eV, where ε is −0.08 + 6.8i along a, 1.8 + 7.5i along b and −2.0 + 8.5i along c."]}, "run_times": {"this_property": ["r²SCAN single point with independent-particle optics (11 atoms, 8×8×8 k-mesh, 157 bands, k·p interpolation between the k-points): 2.8 min on 4 vCPUs (AMD EPYC)."]}}